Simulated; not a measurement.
{"fragment": "SiH3", "formula": "SiH3", "covered_by": "N(CH3)2*, 3 in the cell, or 2.7 a nm²", "face": "Mo(110)", "about": "Part of a network of reactions for the thermal atomic layer deposition of Mo on itself. The slab was cut from the crystal at rev-vdW-DF2's lattice (a = 3.149 Å), and is 6.7 Å thick, with its lowest 50% of atoms held. In rev-vdW-DF2's tests of this slab with Cl, CO and an adatom, a finer k-mesh than the energies' moved an energy of adsorption by up to 0.03 eV (1.5%), a wider cell (where the site was the same) by 0.02 eV (0.8%), and more held layers by 0.02 eV (0.9%), where the percentages are of those energies' mean size. ", "method": "Plane-wave PAW DFT in our DFT code. rev-vdW-DF2 made the structures and vibrations, from starts that learned potentials proposed, and r²SCAN+rVV10, optB88-vdW and RPBE are single points on those structures. optB88-vdW is close kin to rev-vdW-DF2, so their agreement shows little. RPBE has no dispersion, so it binds large fragments too weakly, to the slab and to each other. A star marks what is adsorbed. Energies are electronic, with no zero-point energy unless they say so. PET-MAD ran with D3 dispersion. The slab is Mo64, with its lowest 32 atoms held, in a cell of 1.12 nm² by 22.5 Å, with a dipole correction. Its k-mesh is 2×2 shifted for structures and 3×3 for energies, which are extrapolated from a Gaussian smearing of 0.2 eV. Each energy had a search for lower electronic states. rev-vdW-DF2's also tested for a magnet, and the other methods have spin only where it found one. In a bond or a structure the slab's atoms are marked (s) and the layer's (l), and z is from the slab's highest atom under the layer alone. Atoms count as bonded within 1.22 times the sum of their covalent radii plus 0.1 Å, and hollows of different stacking aren't told apart. Wavenumbers are with the slab held still, so by the reduced mass the stretch of a bond to one of its atoms is too low, by up to about half where that atom is much the lighter. The layer is held still too, so the stretch of a heavy atom's bond to one of its light atoms can be several times too low. The layer's copies are spectators, and whatever the equation names is added to them. Every structure has that same count, which stay whole on the slab but are arranged anew, and its energy is taken against the layer alone, as its own search arranged it, which needn't be the lowest way. What is added can squeeze the spectators into the rest of a small cell, which can cost more than on a wide face at this coverage. Only a metal atom that is added, bare or in a complex, may bond to spectators, and not if one of its ligands is their like. Any other bond to one counts as another species, and so as another step. Whether such a layer would form, or last at a process's temperature, isn't tested here.", "the_layer_alone_in_rev-vdW-DF2": {"copies_by_their_bonds": {"N to 2 Mo": 3}}, "known_errors": ["Against 9 binding energies of H, O and small molecules on Ru, Rh and Ir, derived from measurements, the mean absolute error was 0.33 eV (29% of the mean size) in rev-vdW-DF2, 0.49 (43%) in r²SCAN+rVV10, 0.33 (29%) in optB88-vdW and 0.29 (25%) in RPBE. In rev-vdW-DF2, all of them were too strong. RPBE's error is mostly that of NH₃ and two alkanes, which it binds too weakly or not at all. In rev-vdW-DF2, 7 differences between them of over 0.2 eV (0.61 on average) were 25% off, and 100% had the right sign. So rev-vdW-DF2 missed our pass mark (0.2 eV and 25%, with differences under 50% off and 85% right in sign). Trends between faces are barely tested. No measured case had a halogen, a precursor or a large ligand, or was on Mo or a compound.", "That check is of clean faces. Among spectators only two values were checked, water's binding among O on Ru and CO's barrier to burning among O on Rh (with 0.44 of a layer, against the measured 0.5), and the mean absolute error was 0.18 eV (20% of the mean size) in rev-vdW-DF2, 0.33 (37%) in r²SCAN+rVV10, 0.18 (21%) in optB88-vdW and 0.27 (30%) in RPBE. These are too few for a pass.", "A lower arrangement may exist. A fragment that is no step's reactant has seldom had such a start.", "Of 161 random states and tops on covered faces, a search twice as long from another seed found one lower by over 0.1 eV for 29 (18%), by 1.12 eV at most, and only a higher one for 25. It found one for 1 of the 2 that had none.", "In 14 random cases with no spin in the narrower cells, VASP's r²SCAN+rVV10 gave the saddles' heights over their two ends within 0.008 eV of this program's on average (1.0% of their mean size), and 0.04 eV at worst."], "search": "The learned potential PET-MAD relaxed 72 starts, and then 32 changes to the lowest. Some were set aside, as it broke up (27 starts). Another learned potential relaxed the lowest again. DFT relaxed 5 of the proposed structures.", "reaction": "SiH4(g) → SiH3* + 0.5 H2(g)", "its_energy_eV": {"covered": {"rev-vdW-DF2": -2.21, "r²SCAN+rVV10": -2.49, "optB88-vdW": -2.05, "RPBE": -1.58, "range": "0.91 eV, 44% of their mean size (0.44 eV without RPBE)", "signs": "agree"}, "clean": {"rev-vdW-DF2": -2.11, "r²SCAN+rVV10": -2.36, "optB88-vdW": -1.95, "RPBE": -1.61}}, "rise_from_the_clean_face_eV": {"rev-vdW-DF2": -0.1, "r²SCAN+rVV10": -0.13, "optB88-vdW": -0.09, "RPBE": 0.02, "range": "0.15 eV, of values near zero (0.04 eV without RPBE)", "signs": "too near zero to tell"}, "in_rev-vdW-DF2": {"bonded": "Si to 4 Mo; H to 1 Mo (×2)", "bonded_on_the_clean_face": "Si to 3 Mo; H to 1 Mo (×2)", "bonds_to_the_slab_Å": {"Si1–Mo(s)": [2.45, 2.49, 2.72, 3.06], "H2–Mo(s)": [1.81], "H4–Mo(s)": [1.82]}, "own_bonds_Å": {"Si1–H2": 1.8, "Si1–H3": 1.5, "Si1–H4": 1.76}, "bader_charge_e": -0.68, "bader_charges_e": {"Si1": 0.92, "H2": -0.47, "H3": -0.65, "H4": -0.49}, "work_function_eV": {"the_layer_alone": 3.48, "with_it": 3.51}, "wavenumbers_cm-1": "84 218 269 349 371 452 625 829 947 1566 1575 2106", "to_the_nearest_spectators_Å": ["H4–H(l) 2.71", "H2–H(l) 2.90", "Si1–H(l) 3.16"], "structure_Å": "Si1 0.00 0.00 1.80; H2 -0.77 -1.63 1.76; H3 0.03 -0.01 3.29; H4 1.20 1.29 1.75; Mo(s) -1.63 1.12 -0.07; Mo(s) -0.69 -1.47 -0.05; Mo(s) 1.16 1.17 -0.07; Mo(s) 2.08 -1.39 0.03; H(l) 1.77 3.53 3.18; H(l) -0.11 -4.43 2.07; H(l) 2.76 -0.13 3.32"}, "run_times": ["a search for a fragment's layers with the learned potential PET-MAD (136 atoms): 2,316 s on 16 vCPUs (AMD EPYC).", "anneals by molecular dynamics, and relaxations with a learned potential, and not DFT (91 atoms): 99 s on one shared H100.", "relaxations with a learned potential, and not DFT, 2 runs (91 to 95 atoms): 2 s each on one shared H100.", "rev-vdW-DF2 relaxation of a slab in our DFT code, 9 runs (91 to 95 atoms): 73 to 363 s each on 16 vCPUs (AMD EPYC, Intel Xeon).", "rev-vdW-DF2 single point on a slab in our DFT code, with a search for lower electronic states, 5 runs (91 to 95 atoms): 29 to 890 s each on 16 vCPUs (AMD EPYC, Intel Xeon).", "a search for a fragment's poses with the learned potential PET-MAD (68 atoms): 80 s on 16 vCPUs (AMD EPYC).", "a search for a fragment's poses among spectators with the learned potential PET-MAD (95 atoms): 395 s on 16 vCPUs (Intel Xeon).", "r²SCAN+rVV10 single point on a slab in our DFT code, with a search for lower electronic states, 2 runs (91 to 95 atoms): 184 to 415 s each on 16 vCPUs (AMD EPYC, Intel Xeon).", "optB88-vdW single point on a slab in our DFT code, with a search for lower electronic states, 2 runs (91 to 95 atoms): 84 to 137 s each on 16 vCPUs (Intel Xeon).", "RPBE single point on a slab in our DFT code, with a search for lower electronic states, 2 runs (91 to 95 atoms): 36 to 149 s each on 16 vCPUs (AMD EPYC, Intel Xeon).", "rev-vdW-DF2 force constants of an adsorbate by finite differences in our DFT code (95 atoms): 693 s on 16 vCPUs (Intel Xeon)."]}